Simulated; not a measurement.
{"formula": "Cs3BiF6", "space_group": "P2_1/c", "property": "electric field gradients and quadrupole couplings", "method": {"name": "r²SCAN", "program": "dft", "known_error": "In our tests on 74 crystals, 83 quadrupole couplings of various elements lay typically 10% from the measured ones, and within 25% four times in five, though small ones can be far off."}, "notes": ["The gradients are for atoms at rest. Vzz is the tensor's principal value of largest size. A coupling is the size of eQVzz/h, for the isotope's tabulated quadrupole moment Q (Stone, IAEA, INDC(NDS)-0833, 2021, and for Bi arXiv:2503.19488). A site's number counts its element's sites in the structure's order. The gradients are calculated with harder PAW data than usual, which can change the gradients at elements other than Bi by about a tenth.", "Spin–orbit coupling is left out, which can move the gradients at and beside Bi. In our tests it moved some heavy elements' by next to nothing, and Bi's in Bi₂Se₃ by over half.", "The remaining notes are on the crystal's structure and ground state.", "Without spin–orbit coupling, the gap in r²SCAN of a compound of Pb, Bi or Po can be far wider than the real one, as it is in PbTe and Bi₂Te₃.", "With spin–orbit coupling a gap in r²SCAN is usually too narrow, so it needn't be nearer the real one than the gap without."], "caution": "The crystal's structure or ground state is in some doubt; see the notes after the results.", "values": {"sites": {"Cs1": {"Vzz_1e21_V_per_m2": -3.89, "asymmetry": 0.54, "isotope": "133Cs", "quadrupole_coupling_size_MHz": 0.323, "highest_NQR_line_MHz": 0.067}, "Cs2": {"Vzz_1e21_V_per_m2": -4.81, "asymmetry": 0.69, "isotope": "133Cs", "quadrupole_coupling_size_MHz": 0.399, "highest_NQR_line_MHz": 0.081}, "Bi": {"Vzz_1e21_V_per_m2": 2.89, "asymmetry": 0.34, "Vzz_axis": "at 57° to its shortest bond (to F)", "isotope": "209Bi", "quadrupole_coupling_size_MHz": 29.5, "highest_NQR_line_MHz": 4.87}, "F1": {"Vzz_1e21_V_per_m2": 3.96, "asymmetry": 0.17}, "F2": {"Vzz_1e21_V_per_m2": 4.21, "asymmetry": 0.16}, "F3": {"Vzz_1e21_V_per_m2": 4.21, "asymmetry": 0.03}}}, "structure": {"cell": {"a": 6.961, "b": 7.217, "c": 12.049, "beta": 125.02}, "sites": [["Cs", "2a", 0, 0, 0], ["Cs", "4e", 0.2322, 0.0459, 0.7477], ["Bi", "2d", 0.5, 0, 0.5], ["F", "4e", 0.1938, 0.1771, 0.4554], ["F", "4e", 0.2631, 0.7464, 0.4331], ["F", "4e", 0.3884, 0.0522, 0.2847]], "relaxed_in": "r²SCAN", "starting_structure": "a calculated one from the Open Quantum Materials Database"}, "ground_state": {"method": "r²SCAN", "program": "dft", "energy_above_hull_meV_per_atom": 7, "magnetic_order": "none"}, "notes_on_the_results": {"notes": ["By Löwdin's projections, Bi's p orbital along the axis of Vzz holds 0.42 electrons, and the two across it 0.43 each on average. These counts move charge from anions to cations, so they compare only between sites with like neighbours, and to about 0.03 electron. In our tests an imbalance of under 0.2 electron followed the gradient poorly.", "The remaining notes are on the crystal's structure and ground state.", "The crystal lies 7 meV per atom above another structure of this formula, one built by analogy with a form of Cs₃BiCl₆, in space group C2/c."]}, "run_times": {"this_property": ["r²SCAN single point with electric field gradients (20 atoms, 90 k-points, 800 eV cutoff): 1.9 min on 16 vCPUs (Intel Xeon).", "r²SCAN single point (20 atoms, 90 k-points): 22 s on 16 vCPUs (Intel Xeon).", "Together these used 37 vCPU-minutes."]}}